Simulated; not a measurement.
{"formula": "La2SiO5", "space_group": "C2/c", "property": "point defect", "of": {"defect": "Fe on La's site", "site": ["La", "8f", 0.1461, 0.1235, 0.8313]}, "method": {"name": "r²SCAN supercell at one k-point, searched from several starting structures in PBEsol, corrected for its size, and set against HSE06's band edges", "program": "VASP 6.6.1, with our DFT code for the band edges and the permittivity, and pydefect 0.10.1 for the correction", "known_error": "Twenty-nine levels of Ti to Cu, nearly all in tetrahedral semiconductors, were 0.2 eV from measured ones on average, but both in gaps of over 3.5 eV were 0.8 too high; formation energies were 0.5 eV off for Schottky and Frenkel pairs, nearly all in halides, and a like calculation of neutral oxygen vacancies was 0.8 eV off."}, "notes": ["Only the nearest neighbours are listed, so longer bonds may be left out.", "The remaining notes are on the crystal's structure and ground state.", "The gap in r²SCAN is typically 20 to 30% too narrow, by our tests."], "caution": "Some of these results are doubtful; see the notes after them.", "values": {"stable_charges": null, "transition_levels": null, "formation_energy_with_fermi_level_at_valence_band_top_eV": null, "formation_energy_with_fermi_level_in_mid_gap_eV": null}, "structure": {"cell": {"a": 14.846, "b": 7.052, "c": 11.072, "beta": 121.6}, "sites": [["La", "8f", 0.0369, 0.2495, 0.4628], ["La", "8f", 0.1461, 0.1235, 0.8313], ["Si", "8f", 0.1787, 0.4153, 0.3126], ["O", "8f", 0.0167, 0.0891, 0.8947], ["O", "8f", 0.0964, 0.5143, 0.1589], ["O", "8f", 0.118, 0.2203, 0.3124], ["O", "8f", 0.1913, 0.4448, 0.9386], ["O", "8f", 0.2067, 0.13, 0.6649]], "relaxed_in": "r²SCAN", "starting_structure": "a calculated one from the Alexandria database"}, "ground_state": {"method": "r²SCAN", "program": "our DFT code", "energy_above_hull_meV_per_atom": 23, "magnetic_order": "none"}, "notes_on_the_results": {"notes": ["Charges from +3 to −3 were calculated, in a supercell of 96 atoms whose images lie 11.1 Å apart. There, at one mean-value k-point, away from Γ, VASP relaxed 40 defect structures with PBEsol, and then, with r²SCAN, the best at each charge that the defect held. A relaxation stops, often at its first step in the second functional, once it is predicted to gain under 4 meV more in the first or 8 meV in the second, and that gain is counted. One that runs out of steps may have up to 50 meV left. The size correction (after Kumagai and Oba) uses a static permittivity of 13 to 22 by axis. Of two sites it is on the one that is lowest at a charge of −1, by 0.25 eV in PBEsol. Its other charges were started only there, and on another site its levels may differ.", "The band edges are HSE06's, by our DFT code, 6.3 eV apart. Aligned by the mean electrostatic potential, HSE06's valence-band top lies 0.73 eV below r²SCAN's, and its conduction-band bottom 0.41 eV above r²SCAN's, whose gap is 5.15 eV with the supercell's settings. Unless it is said below, a deep level stays put while those edges move, so its depth changes by that edge's shift.", "The defect's levels aren't settled, since at a charge of +3, +1, −1, −2 and −3 a run didn't finish or didn't settle.", "The study goes on without counting those runs of the defect, so none of the numbers below is settled. As the Fermi level rises through the gap, the defect's charge goes from +3 to +1, then 0, then −2, then −3. (+3/+1) lies 0.80 eV above the valence-band top and 5.49 eV below the conduction-band bottom. It takes more than one electron at once, but there the charge +2 lies 0.01 eV higher, so near that a negative U isn't shown. (+1/0) lies 1.43 eV above the valence-band top and 4.85 eV below the conduction-band bottom. (0/−2) lies 4.50 eV above the valence-band top and 1.78 eV below the conduction-band bottom. It takes more than one electron at once (negative U), and there the charge −1 lies 1.00 eV higher. (−2/−3) lies 6.18 eV above the valence-band top and 0.10 eV below the conduction-band bottom.", "At a charge of −2, with three unpaired electrons and 94% of the atoms' spin on one Fe, it has 4 O at 2.13 to 2.23 Å, where La had 6 O at 2.38 to 2.48 Å (of which 2 O are now 3.05 to 3.27 Å away), and lies 0.6 Å off the site. At a charge of 0, with five unpaired electrons and 86% of the atoms' spin on one Fe, it has 6 O at 1.99 to 2.24 Å, where La had 6 O at 2.38 to 2.48 Å. At a charge of +1, with four unpaired electrons and 89% of the atoms' spin on one Fe, it has 6 O at 1.81 to 2.22 Å, where La had 6 O at 2.38 to 2.48 Å. At a charge of −3, with two unpaired electrons and 86% of the atoms' spin on one Fe, it has 3 O at 1.94 to 2.07 Å, where La had 6 O at 2.38 to 2.48 Å (of which 3 O are now 3.06 to 3.59 Å away), and lies 1.1 Å off the site. At a charge of +3, with four unpaired electrons and 67% of the atoms' spin on one Fe, it has 6 O at 1.78 to 2.03 Å, where La had 6 O at 2.38 to 2.48 Å, and 2 O atoms have moved 0.6 to 0.8 Å towards the defect's site.", "Formation energy, not settled: 1.72 eV with the Fermi level in mid-gap (−1.31 eV at the valence-band top and −1.95 eV at the conduction-band bottom), under the conditions of growth that favour the defect most, with chemical potentials, counted from the elements at 0 K, of 0.00 eV for Fe and −4.95 eV for La, in equilibrium with solid La₂Si₂O₇ from the Materials Project and solid LaFeO₃ from the Materials Project. Where the energy is below zero, the defect would form until it had moved the Fermi level.", "At a charge of +1 the defect can capture an electron from the conduction-band bottom, which frees 4.85 eV. Its luminescence isn't settled, since its levels aren't, so these numbers are only for information. The atoms then move, by 3.1 amu^½ Å in mass-weighted distance, and give 1.36 eV to phonons, so the emission peaks at 3.49 eV. Of that relaxation, 0.38 eV is the correction for the cell's size, mostly for the ions' polarisation beyond it. The motion and its forces are only those within the cell. By the forces that set off that motion, the phonons' mean energy is 70 meV, and so the Huang–Rhys factor is 19. That makes the band 0.73 eV wide at half its height in the cold, and 0.78 eV at 300 K. The two states' parabolas cross 2.2 eV up, which is the classical barrier to capture without light. Any error in HSE06's gap passes into these energies.", "At a charge of +3, +2, +1, 0, −1, −2 and −3 at least one starting structure didn't settle, or rearranged the whole cell, and is left out. Where Fe has a partly filled d or f shell, its levels are less sure, since r²SCAN misplaces such a shell. Much of the conduction-band bottom lies on La, whose 4f levels r²SCAN misplaces, so the defect's levels are less sure than usual. That near the conduction-band bottom, and at so high a charge, (−2/−3) may not lie in the gap at all, given the error of the correction for the cell's size.", "The remaining notes are on the crystal's structure and ground state.", "The crystal lies 23 meV per atom above another structure of this formula, one from the Materials Project in space group P2_1/c."]}, "run_times": {"this_property": ["Our DFT code, r²SCAN single point (32 atoms, 24 k-points): 18 s on 4 vCPUs (AMD EPYC).", "Our DFT code, HSE06 single point with band energies (32 atoms, 12 k-points, bands at 1 k-point): 3.1 min on 16 vCPUs (AMD EPYC).", "Our DFT code, r²SCAN single point with band energies (32 atoms, 45 k-points, bands at 4 k-points): 12 s on 16 vCPUs (AMD EPYC).", "Our DFT code, r²SCAN DFPT Γ-point phonons, permittivity and Born charges with their ground state (32 atoms, 24 k-points, further k-points of its own for the field's response): 1.7 min on 16 vCPUs (AMD EPYC).", "pydefect, finite-size charge corrections, 29 runs: 2 to 3 s each on 4 vCPUs, summing to 72 s.", "Its runs, timed or not, include those on the perfect crystal, and any on an element, but not those behind its hull of competing phases."]}}